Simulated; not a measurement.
{"formula": "NiSbF", "space_group": "Pmmn", "property": "Mössbauer parameters", "of": {"nucleus": "121Sb"}, "method": {"name": "r²SCAN", "program": "dft", "known_error": "In our tests its isomer shifts missed 16 measured ones by 0.5 mm/s on average, and its quadrupole couplings missed 83 measured ones of various elements, three of them Sb's, by 10% in the median."}, "notes": ["The parameters are for atoms at rest. Velocities are for the γ ray of 37.13 keV. The coupling is eQVzz, for the ground level's tabulated quadrupole moment Q of −543 mb (Stone, IAEA, INDC(NDS)-0833, 2021).", "The hyperfine field rests on the calculated magnetic order, leaves out its orbital and dipolar parts, and isn't given as a value. At Sb in Pd₂MnSb it was 15% too large (Phys. Rev. C 13, OSTI 7362589).", "The isomer shift is against InSb, from the density at the nucleus by a straight line that is fitted to the measured shifts of 16 sites. In our tests that line put InSb itself at +0.47 mm/s, and not at zero. How well it ranks similar crystals hasn't been tested.", "Spin–orbit coupling is left out, which can move the gradients at and beside Sb. In our tests it moved some heavy elements' by next to nothing, and Bi's in Bi₂Se₃ by over half.", "The gradients are those of the magnetic state, whose order, uneven filling of the orbitals or slight distortion can give a site a gradient or an asymmetry that the structure's symmetry forbids.", "Where the asymmetry is near 1, the signs and Vzz's axis say little.", "The remaining notes are on the crystal's structure and ground state.", "Without a U, r²SCAN can turn an insulating oxide or halide with moments into a metal."], "caution": "The crystal's structure or ground state is in some doubt; see the notes after the results.", "values": {"sites": {"Sb": {"isomer_shift_mm_per_s": -0.29, "quadrupole_coupling_mm_per_s": 12.18, "Vzz_1e21_V_per_m2": -27.8, "asymmetry": 0.97, "Vzz_axis": "along b", "contact_hyperfine_field_T": null}}}, "structure": {"origin_choice": 2, "cell": {"a": 3.136, "b": 4.179, "c": 6.724}, "sites": [["Ni", "2a", 0.25, 0.25, 0.2108], ["Sb", "2a", 0.25, 0.25, 0.8141], ["F", "2a", 0.25, 0.25, 0.4994]], "relaxed_in": "r²SCAN", "starting_structure": "a calculated one from the Open Quantum Materials Database"}, "ground_state": {"method": "r²SCAN", "program": "dft", "energy_above_hull_meV_per_atom": 410, "magnetic_order": "ferromagnetic", "kind_of_order_is_decided_in_this_method": false}, "notes_on_the_results": {"notes": ["At Sb the calculation gives a contact hyperfine field of +22.5 T, counted as positive along the crystal's net spin moment.", "By Löwdin's projections, Sb's valence shell holds 1.68 s and 3.06 p electrons, of which the p orbital along the axis of Vzz holds 1.24 electrons, and the two across it 0.91 each on average. These counts move charge from anions to cations, so they compare only between sites with like neighbours, and to about 0.03 electron. In our tests such counts followed large changes of a gradient, but not always those of about 10%. In a few test crystals an s electron was worth about −19 mm/s of shift, and a p electron +1.", "The remaining notes are on the crystal's structure and ground state.", "The crystal's relaxation began in space group Pmn2_1 with 6 atoms in the primitive cell, and ended within 0.03 Å of the higher symmetry of space group Pmmn.", "The magnetic order is undecided, since the lowest states are too close to rank with confidence. DFT often gives a metal weak moments that the real one lacks, so this one's may not be real."]}, "run_times": {"this_property": ["r²SCAN single point with electric field gradients, 2 runs (6 atoms, spin-polarised): 37 s (2,080 k-points) and 86 s (4,446 k-points) on 16 vCPUs (AMD EPYC).", "r²SCAN single point (6 atoms, 990 k-points, spin-polarised): 95 s on 4 vCPUs (AMD EPYC).", "Together these used 39 vCPU-minutes."]}}